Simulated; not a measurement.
{"formula": "FeS2", "space_group": "Pnnm", "property": "self-trapping of a carrier as a small polaron", "of": {"carrier": "electron"}, "method": {"name": "r²SCAN supercell at one k-point, searched from several distortions in PBEsol, with the carrier's self-interaction avoided by taking its energy from an orbital of the distorted, neutral cell and its forces from a run with a twentieth of it", "program": "VASP 6.6.1, with our DFT code for the permittivities", "known_error": "In 34 cases in oxides and halides, of which only three were free holes, it agreed with measurement on whether a carrier traps itself."}, "notes": ["A starting distortion around a single atom was calculated for Fe, and for no other element. The ions of Fe are kept low-spin, and the method hasn't been tested on them.", "The remaining notes are on the crystal's structure and ground state.", "The gap in r²SCAN is typically 20 to 30% too narrow, by our tests."], "values": {"trapping_energy_eV": 0.0}, "structure": {"cell": {"a": 4.431, "b": 5.401, "c": 3.379}, "sites": [["Fe", "2a", 0, 0, 0], ["S", "4g", 0.201, 0.3778, 0]], "relaxed_in": "r²SCAN", "starting_structure": "a measured one from the Crystallography Open Database"}, "ground_state": {"method": "r²SCAN", "program": "our DFT code", "energy_above_hull_meV_per_atom": 0, "magnetic_order": "none"}, "notes_on_the_results": {"notes": ["The supercell has 60 atoms, and its images lie 9.7 Å apart. In that cell, at one mean-value k-point, away from Γ, VASP relaxed two starting distortions with PBEsol, in which none bound the electron, and then the likeliest of them with r²SCAN. In r²SCAN, at that k-point, the undistorted cell's lowest empty orbital is 79% on S and 21% on Fe, counting only what lies within spheres about the atoms, which would miss much of it if it is s-like.", "No self-trapped electron was found. From the likeliest starting structure it spread too far to count as localised in both functionals, even when the forces that it exerts on the atoms were artificially increased. So the trapping energy is given as 0. A large polaron, wider than the cell, isn't ruled out."]}, "run_times": {"this_property": ["Our DFT code, r²SCAN single point (6 atoms, 120 k-points): 3 s on 4 vCPUs (Intel Xeon 6975P-C).", "Our DFT code, r²SCAN DFPT Γ-point phonons, permittivity and Born charges with their ground state (6 atoms, 200 k-points, further k-points of its own for the field's response): 47 s on 4 vCPUs (Intel Xeon Platinum 8275CL).", "pydefect, finite-size charge corrections: 3 s on 4 vCPUs (AMD EPYC)."]}}